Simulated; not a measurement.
{"formula": "Cs2KTlSb2", "space_group": "Ibam", "property": "electric field gradients and quadrupole couplings", "method": {"name": "r²SCAN+rVV10", "program": "dft", "known_error": "In our tests on 74 crystals, 83 quadrupole couplings of various elements lay typically 10% from the measured ones, and within 25% four times in five, though small ones can be far off."}, "notes": ["The gradients are for atoms at rest. Vzz is the tensor's principal value of largest size. A coupling is the size of eQVzz/h, for the isotope's tabulated quadrupole moment Q (Stone, IAEA, INDC(NDS)-0833, 2021).", "Spin–orbit coupling is left out, which can move the gradients at and beside Tl and Sb. In our tests it moved some heavy elements' by next to nothing, and Bi's in Bi₂Se₃ by over half.", "We haven't compared a gradient at Tl with measurement, so the known error doesn't cover it.", "The remaining notes are on the crystal's structure and ground state.", "Without spin–orbit coupling, a narrow gap in r²SCAN+rVV10 of a compound of Sb, Te, Hg or Tl can be too wide as well as too narrow.", "With spin–orbit coupling a gap in r²SCAN+rVV10 is usually too narrow, so it needn't be nearer the real one than the gap without."], "structure": {"cell": {"a": 7.949, "b": 16.802, "c": 7.684}, "sites": [["Cs", "8j", 0.2512, 0.3313, 0], ["K", "4a", 0, 0, 0.25], ["Tl", "4b", 0.5, 0, 0.25], ["Sb", "8j", 0.2018, 0.5981, 0]], "relaxed_in": "r²SCAN+rVV10", "starting_structure": "a calculated one from the Alexandria database"}, "values": {"sites": {"Cs": {"Vzz_1e21_V_per_m2": -6.82, "asymmetry": 0.25, "isotope": "133Cs", "quadrupole_coupling_size_MHz": 0.565, "highest_NQR_line_MHz": 0.12}, "K": {"Vzz_1e21_V_per_m2": 2.05, "asymmetry": 0.52, "isotope": "39K", "quadrupole_coupling_size_MHz": 2.99, "highest_NQR_line_MHz": 1.56}, "Tl": {"Vzz_1e21_V_per_m2": -1.51, "asymmetry": 0.79}, "Sb": {"Vzz_1e21_V_per_m2": -32.6, "asymmetry": 0.17, "Vzz_axis": "at 88° to its shortest bond (to Tl)", "isotope": "121Sb", "quadrupole_coupling_size_MHz": 428, "highest_NQR_line_MHz": 128}}}, "ground_state": {"method": "r²SCAN+rVV10", "program": "dft", "energy_above_hull_meV_per_atom": 3, "magnetic_order": "none"}, "notes_on_the_results": {"notes": ["By Löwdin's projections, Sb's p orbital along the axis of Vzz holds 1.55 electrons, and the two across it 1.15 each on average. These counts move charge from anions to cations, so they compare only between sites with like neighbours, and to about 0.03 electron. In our tests such counts followed large changes of a gradient, but not always those of about 10%."]}, "run_times": {"this_property": ["r²SCAN+rVV10 single point with electric field gradients (12 atoms, 75 k-points): 47 s on 4 vCPUs (Intel Xeon).", "r²SCAN+rVV10 single point (12 atoms, 75 k-points): 43 s on 4 vCPUs (Intel Xeon).", "Together these used 6.0 vCPU-minutes."]}}